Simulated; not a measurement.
{"formula": "InGa3N4", "space_group": "Cm", "property": "point defect", "of": {"defect": "interstitial H"}, "method": {"name": "DD-RSH-CAM supercell at one k-point, with the atoms held where r²SCAN left them after a search in PBEsol, and corrected for its size", "program": "VASP 6.6.1, with our DFT code for the band gap and the permittivities, and pydefect 0.10.1 for the correction", "known_error": "Hydrogen's levels were 0.13 eV from measured ones on average in eight semiconductors."}, "notes": ["Charges from +1 to −1 were calculated, in a supercell of 72 atoms whose images lie 9.8 Å apart. There, at one mean-value k-point, away from Γ, VASP relaxed eleven defect structures with PBEsol, and then, with r²SCAN, the best at each charge that the defect held. A relaxation stops, often at its first step in the second functional, once it is predicted to gain under 4 meV more in the first or 8 meV in the second, and that gain is counted. One that runs out of steps may have up to 50 meV left. The size correction (after Kumagai and Oba) uses a static permittivity of 10.6 to 11.5 by axis.", "Only its likeliest places were calculated, so a lower one may have been missed. Only the nearest neighbours are listed, so longer bonds may be left out.", "A shallow level's depth isn't the hybrid's own, since the model takes its mass and permittivity from the study in r²SCAN.", "The remaining notes are on the crystal's structure and ground state.", "The gap in r²SCAN is typically 20 to 30% too narrow, by our tests."], "structure": {"cell": {"a": 12.063, "b": 3.266, "c": 5.681, "beta": 117.8}, "sites": [["In", "2a", 0, 0, 0], ["Ga", "2a", 0.2459, 0, 0.5812], ["Ga", "2a", 0.4981, 0, 0.5038], ["Ga", "2a", 0.7542, 0, 0.0913], ["N", "2a", 0.1994, 0, 0.1997], ["N", "2a", 0.4265, 0, 0.7427], ["N", "2a", 0.6864, 0, 0.6925], ["N", "2a", 0.9374, 0, 0.2919]], "relaxed_in": "r²SCAN", "starting_structure": "an ordered model of a disordered alloy, made by putting other elements into a structure from the Materials Project or the Crystallography Open Database and relaxing it with the learned potential PET-OMat"}, "values": {"host_band_gap_eV": 2.44, "stable_charges": [1, 0], "transition_levels": [{"charges": "+1/0", "above_valence_band_eV": 2.43, "below_conduction_band_eV": 0.02, "kind": "shallow donor"}]}, "ground_state": {"method": "r²SCAN", "program": "our DFT code", "energy_above_hull_meV_per_atom": 55, "magnetic_order": "none"}, "notes_on_the_results": {"notes": ["VASP then ran DD-RSH-CAM on three of the defect's structures and on the perfect cell, with the atoms held. Those are the states that were stable in r²SCAN or might become so, and the hybrid hasn't tested any other charge. The valence-band top is the perfect cell's highest level, moved by r²SCAN's step from its k-point to the true top, and the gap of 2.4 eV is DD-RSH-CAM's by our DFT code. DD-RSH-CAM's share of exact exchange falls from 100% at short range to 17% at long range, which is the inverse of the crystal's electronic permittivity, and is half way between at 0.3 Å.", "As the Fermi level rises through the gap, the defect's charge goes from +1 to 0. (+1/0) is shallow: no deeper state of its electron was found, and a hydrogen-like model with a calculated band mass of 0.15 free-electron masses binds it by roughly 0.018 eV. No negative state was found to be stable in the gap (though the crossing (+1/−1) lies only 0.42 eV inside the conduction band).", "Counting from the valence-band top, the study from r²SCAN's energies, in HSE06's gap of 2.2 eV, has (+1/0) shallow, about 0.018 eV from the conduction-band bottom by a hydrogen-like model.", "At a charge of +1, it has 1 N at 1.04 Å.", "In DD-RSH-CAM some of the charge is in a band at a charge of 0, so that state is left out.", "These further numbers aren't settled. A state at a charge of 0 isn't counted, since some of the charge is in a band. If it is counted, then by DD-RSH-CAM's own states, at +1, 0 and −1, (+1/0) lies 0.70 eV inside the conduction band. The energy of so spread an electron depends on the cell. At its one k-point, the perfect crystal's lowest empty level lies 1.25 eV above the conduction-band bottom, and the electron gains up to 0.31 eV by exchange with itself."]}, "run_times": {"this_property": ["Our DFT code, r²SCAN DFPT permittivity and Born charges with their ground state (8 atoms, 240 k-points, 1,080-point k-mesh for the density and further k-points of its own for the field's response): 42 s on 16 vCPUs (AMD EPYC).", "Our DFT code, RPA@r²SCAN dielectric matrix at one q-point with its ground state (8 atoms, 6 k-points, 889 empty bands, 150 eV screening cutoff): 20 s on 4 vCPUs (AMD EPYC).", "Our DFT code, DD-RSH-CAM single point (8 atoms, 225 k-points): 64 s on 16 vCPUs (AMD EPYC).", "Our DFT code, DD-RSH-CAM's screened stand-in single point with band energies (8 atoms, 225 k-points, bands at 1 k-point): 91 s on 16 vCPUs (Intel Xeon).", "Our DFT code, r²SCAN single point (8 atoms, 96 k-points): 4 s on 4 vCPUs (AMD EPYC).", "Our DFT code, HSE06 single point with band energies (8 atoms, 225 k-points, bands at 1 k-point): 77 s on 16 vCPUs (AMD EPYC).", "Our DFT code, r²SCAN single point with band energies (8 atoms, 225 k-points, bands at 4 k-points): 9 s on 4 vCPUs (AMD EPYC).", "Our DFT code, r²SCAN DFPT Γ-point phonons, permittivity and Born charges with their ground state (8 atoms, 240 k-points, 1,080-point k-mesh for the density and further k-points of its own for the field's response): 61 s on 16 vCPUs (AMD EPYC).", "pydefect, finite-size charge corrections, 13 runs: 2 to 3 s each on 4 vCPUs, summing to 29 s.", "Its runs, timed or not, include those on the perfect crystal, and the semilocal search for the defect's structures."]}}